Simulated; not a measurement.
{"title": "HF breaking the Si–Si back bond of (*Si)(*SiH)Si(OH)₂, on Si(110), with one H on each top Si atom (after 1 H₂O)", "sort": "cleavage of a back bond", "process": "chemical etching, by neutral molecules or atoms in a vacuum, with no ions, light or solvent", "equation": "(*Si)(*SiH)Si(OH)₂ + HF(g) → (*SiH)SiF(OH)₂ + *SiH", "notation": "A star marks an atom that is bound to the rest of the solid, a dot a dangling bond, and (g) one molecule or atom in the gas.", "surface": "Si(110), with one H on each top Si atom. On the reacting Si atom, OH took the place of H. The surface had already been through (*Si)(*SiH)₂Si(OH) + H₂O(g) → (*Si)(*SiH)Si(OH)₂ + *SiH₂. Each earlier step gave the lowest such product that a search found, whatever its barrier.", "molecules": ["HF, hydrogen fluoride"], "series": [{"series": "A molecule breaks one of a surface atom's bonds (the proton's relay: none; the surface: Si(110), with one H on each top Si atom; the site: 1; the bond: to *Si (a back bond); the atom's end groups: (OH)₂; the atom's bonds to the solid: 2; the earlier steps: 1 × H₂O)", "what_changes": "the etchant", "here": "HF"}, {"series": "A molecule breaks one of a surface atom's bonds (the etchant: HF; the proton's relay: none; the surface: Si(110), with one H on each top Si atom; the site: 1; the atom's end groups: (OH)₂; the atom's bonds to the solid: 2; the earlier steps: 1 × H₂O; the kind of bond: one to the solid)", "what_changes": "the bond", "here": "to *Si (a back bond)"}, {"series": "A molecule breaks one of a surface atom's bonds (the etchant: HF; the proton's relay: none; the atom's end groups: (OH)₂; the atom's bonds to the solid: 2; the earlier steps: 1 × H₂O; the kind of bond: one to the solid)", "what_changes": "the surface and its site, and where an atom has unlike bonds the one that breaks", "here": "Si(110), with one H on each top Si atom; site 1; (*Si)(*SiH)Si(OH)₂; bond to *Si (a back bond)"}, {"series": "A molecule breaks one of a surface atom's bonds (the etchant: HF; the proton's relay: none; the surface: Si(110), with one H on each top Si atom; the site: 1; the atom's end groups at first: (OH); the kind of bond: one to the solid; the earlier steps' gas: H₂O)", "what_changes": "the number of earlier steps on that atom, and where an atom has unlike bonds the one that breaks", "here": "1, (*Si)(*SiH)Si(OH)₂, bond to *Si (a back bond)"}], "method": {"slab": "The slab was cut from the bulk crystal, with 5 atomic layers and an H-capped back. The lowest layer and its H are held. For this record DFT relaxed all but the 24 held atoms of the slab's 88 (Si₆₀H₂₆O₂), in a periodic cell of 11.53 by 10.87 Å at 90° (1.25 nm²) that is 25 Å high. The cell's sides and the held atoms' places were set beforehand, with our DFT code, another plane-wave PAW code.", "dft": "Plane-wave PAW DFT in VASP 6.6.1, with a cutoff of 500 eV, a 2×2 mesh of k-points shifted from Γ by 0.5 and 0.5 of a step, Gaussian smearing of 0.01 eV and a dipole correction. Each gas is one molecule in a box, at the same cutoff. The PAW datasets are VASP's F_GW_new, H_GW, O_GW_new and Si, whose projectors are applied in real space on slabs. Structures were converged on r²SCAN+rVV10's own forces, to 0.03 eV/Å unless a doubt says otherwise, by our optimiser, in which a learned potential only chooses the next point. Each energy is then a single point from a fresh start, with its total moment held at a whole number. Where a closed shell on a slab had orbitals that polarise easily, or a narrow gap, a start with opposed moments was tried too, and a triplet if that won, if the gap was narrow or, in r²SCAN+rVV10, if one atom had filled and empty levels close together. A molecule with a small gap was tried at other total moments. Other methods began from r²SCAN+rVV10's moments, and on a slab kept an open shell's total. The lowest state is given, and that search can miss a lower one. The values in HSE06-D3(BJ), rev-vdW-DF2 and RPBE are such single points on r²SCAN+rVV10's structures, and not those methods' own minima or saddles. RPBE has no dispersion term, so can put a state that dispersion binds, as it does a large adsorbed molecule, far too high. Short launches in RPBE start each run, seed its spins, and print the charges of r²SCAN+rVV10's orbitals, which they then hold still. Their energies and forces, of which VASP can warn, aren't used. HSE06's exact exchange is on VASP's coarser grid (PRECFOCK = Fast), which by an estimate puts about 1% of such cases off by 0.02 to 0.05 eV, or over 10% of a small value.", "search": "Paths were searched with the potential PET-MAD (PET-MAD-S 1.6, learned from r²SCAN without spin), with D3(BJ) added. From 1 choice of reacting atoms it relaxed 96 poses with the bonds half made, tried to climb from 2 of them to saddles, and drove the bonds from 26 other starts, and found 9 paths, repeats included. 3 of the lowest paths were then tried in DFT. Each saddle has a negative curvature in DFT, and was followed down on both sides. A lower path, or another reaction altogether, may exist. Any barrier between the gas and the path's start wasn't searched for in DFT. Beside those counts, a second search from 22 new starts, with another learned potential, offered DFT two further paths. The lowest product was also sought by a second search, from new starts. ", "zero_point_terms": "They are harmonic, from the vibrations of 14 atoms at and around the reacting bonds, with all the others held. DFT's are from central differences of 0.03 Å, which soften the turning of an X–H, so that a free H₂'s or HF's reads up to about 200i cm⁻¹. "}, "known_errors": ["Where 17 saddles from the same search were set against experiments, mostly for small molecules on silicon and metals, r²SCAN+rVV10's energy from the gas was off by 0.38 eV on average (70% of their mean size), and too low in 16. Against seven measured activation energies of eliminations from silanes, halodisilanes and germanes in the gas, r²SCAN+rVV10 with zero-point terms was off by 0.18 eV on average (8%), and missed our mark on the changes between like reactions (0.28 eV off, or about 100% of their mean size). On those molecules ωB97M-V (7%) and CCSD(T) (5%) met our marks. The highest step of one atom's removal didn't predict the measured activation energies of eight whole etches of Si and SiO₂, and missed our mark. Three of those, all by halogens or their atoms, had a stage for which no path to a stable product was found, and the other five were off by 0.8 eV on average (about 80%). These checks, and any counts of repeated searches, are from calculations in our DFT code, another code. The quickest 26 of 28 steps that were searched afresh in both codes had the same sort of outcome, though in one a search found only a part of the path. Their r²SCAN+rVV10 barriers and other energies differed by a mean 0.018 eV (under 2%), and by at most 0.05 eV but for two reaction energies (0.13 and 0.28 eV), whose searches probably found different products. The other 2 weren't compared.", "In a random 44 steps with a whole barrier, a harder search from another seed moved that by a mean 0.04 eV (3%), and lowered no highest saddle by over 0.05 eV, but in two it found only a barrier 0.3 or 0.5 eV (5 or 48%) higher. Of eight with a partial or stray path, it lowered one by 1.05 eV (75% of those barriers' mean). Of 11 with no barrier, it gave a saddle in one. ", "Energies are electronic ones, extrapolated to no smearing, with no zero-point, thermal or entropy terms and no spin–orbit coupling. They hold for this slab and coverage, and the slab's size wasn't varied for this case.", "A surface that earlier steps prepared may not be in its lowest form. ", "An earlier step can leave the site far uphill, by up to 4 eV on diamond and SiC and about 1 eV on H-ended (110) faces of Si and Ge. The next step can relieve that strain, which may then be half or more of its reaction energy."], "reacting_bonds": {"mechanism_searched": "The reacting Si atom gains F, and the Si atom from which it parts gains H.", "site_and_mechanism": "directly", "bonds_to_form": ["Si49–F89", "Si46–H90"], "bonds_to_break": ["F89–H90", "Si49–Si46"]}, "outcome": "Two saddles were found on the path. On the way other bonds change, and later change back (in intermediate 1, O84–H90 formed). A proton is held on the way by the surface's own O, so the surface helps this path as a base or a relay would. The proton goes by way of an OH on the reacting atom itself. ", "values": [{"quantity": "barrier", "definition": "The energy of saddle 1 less that of the path's start. It's the path's largest rise from a minimum to a later saddle.", "eV": {"r²SCAN+rVV10": 1.05, "HSE06-D3(BJ)": 1.14, "rev-vdW-DF2": 0.97, "RPBE": 1.13}, "agreement": "The slab's 3 methods with dispersion span 0.17 eV, or 16% of r²SCAN+rVV10's value.", "zero_point_term_to_add_eV": {"r²SCAN+rVV10": -0.07}}, {"quantity": "saddle's energy from the gas", "definition": "The energy of saddle 1 less that of the reactants apart. It's negative where the saddle lies below the gas's level.", "eV": {"r²SCAN+rVV10": 0.47, "HSE06-D3(BJ)": 0.62, "rev-vdW-DF2": 0.44, "RPBE": 0.84}, "agreement": "The slab's 3 methods with dispersion agree on the sign, and span 0.18 eV, or 38% of r²SCAN+rVV10's value. RPBE, without dispersion, has the same sign as r²SCAN+rVV10.", "zero_point_term_to_add_eV": {"r²SCAN+rVV10": 0.02}}, {"quantity": "reverse barrier", "definition": "The energy of saddle 1 less that of the path's end. It's the largest such rise on the way back from the path's end.", "eV": {"r²SCAN+rVV10": 2.53, "HSE06-D3(BJ)": 2.42, "rev-vdW-DF2": 2.32, "RPBE": 2.79}, "agreement": "The slab's 3 methods with dispersion span 0.21 eV, or 8% of r²SCAN+rVV10's value.", "zero_point_term_to_add_eV": {"r²SCAN+rVV10": 0.02}}, {"quantity": "adsorption energy", "definition": "The energy of the path's start less that of the reactants apart. It's negative where the gas binds, before it reacts. Only places near the reacting sites were searched.", "eV": {"r²SCAN+rVV10": -0.57, "HSE06-D3(BJ)": -0.52, "rev-vdW-DF2": -0.54, "RPBE": -0.29}, "agreement": "The slab's 3 methods with dispersion agree on the sign, and span 0.05 eV, or 9% of r²SCAN+rVV10's value. RPBE, without dispersion, has the same sign as r²SCAN+rVV10.", "zero_point_term_to_add_eV": {"r²SCAN+rVV10": 0.09}}, {"quantity": "reaction energy", "definition": "The energy of the path's end less that of the reactants apart. It's negative where the step releases energy. The product is the minimum in which this path ends, and may not be the lowest.", "eV": {"r²SCAN+rVV10": -2.06, "HSE06-D3(BJ)": -1.8, "rev-vdW-DF2": -1.88, "RPBE": -1.95}, "agreement": "The slab's 3 methods with dispersion agree on the sign, and span 0.26 eV, or 13% of r²SCAN+rVV10's value. RPBE, without dispersion, has the same sign as r²SCAN+rVV10.", "zero_point_term_to_add_eV": {"r²SCAN+rVV10": 0.0}}], "rate_constants": {"about": "log₁₀ of rates in s⁻¹ over one saddle at one site, by harmonic transition-state theory. Each takes its method's energies, and r²SCAN+rVV10's quantum vibrations of the atoms that the zero-point terms cover, with those under 50 cm⁻¹ raised to that. The spread is that of the methods with dispersion. It isn't the whole error, since tunnelling, other paths, anharmonic motion and the other atoms' entropy are left out. None is given where a barrier is too low for the theory, or from a molecule that the method binds by under 3kT. They haven't been checked against measurements, and aren't rates of growth or etching.", "tables": [{"of": "From the gas over saddle 1. It's for a free site and an ideal gas at 1 Torr, and holds while adsorbed molecules mostly desorb again. None is given where they would mostly fill the site.", "rates": [{"celsius": 25, "log10_per_second": {"r²SCAN+rVV10": -5.7, "HSE06-D3(BJ)": -8.1, "rev-vdW-DF2": -5.0, "RPBE": -11.8}, "spread_in_decades": 3.1}, {"celsius": 250, "log10_per_second": {"r²SCAN+rVV10": -2.3, "HSE06-D3(BJ)": -3.7, "rev-vdW-DF2": -2.0, "RPBE": -5.9}, "spread_in_decades": 1.7}, {"celsius": 600, "log10_per_second": {"r²SCAN+rVV10": -0.5, "HSE06-D3(BJ)": -1.4, "rev-vdW-DF2": -0.3, "RPBE": -2.6}, "spread_in_decades": 1.1}]}, {"of": "From the path's start over saddle 1. The molecule can desorb instead, so this doesn't rank gases by how readily they react.", "rates": [{"celsius": 25, "log10_per_second": {"r²SCAN+rVV10": -4.5, "HSE06-D3(BJ)": -6.2, "rev-vdW-DF2": -3.3, "RPBE": -5.9}, "spread_in_decades": 2.9}, {"celsius": 250, "log10_per_second": {"r²SCAN+rVV10": 2.6, "HSE06-D3(BJ)": 1.6, "rev-vdW-DF2": 3.3, "RPBE": 1.8}, "spread_in_decades": 1.7}, {"celsius": 600, "log10_per_second": {"r²SCAN+rVV10": 6.3, "HSE06-D3(BJ)": 5.8, "rev-vdW-DF2": 6.8, "RPBE": null}, "spread_in_decades": 1.0}]}, {"of": "Backwards from the path's end over saddle 1.", "rates": [{"celsius": 25, "log10_per_second": {"r²SCAN+rVV10": -31.8, "HSE06-D3(BJ)": -30.0, "rev-vdW-DF2": -28.2, "RPBE": -36.1}, "spread_in_decades": 3.6}, {"celsius": 250, "log10_per_second": {"r²SCAN+rVV10": -13.4, "HSE06-D3(BJ)": -12.4, "rev-vdW-DF2": -11.4, "RPBE": -15.9}, "spread_in_decades": 2.0}, {"celsius": 600, "log10_per_second": {"r²SCAN+rVV10": -3.7, "HSE06-D3(BJ)": -3.1, "rev-vdW-DF2": -2.5, "RPBE": -5.2}, "spread_in_decades": 1.2}]}]}, "notes": ["Where two minima follow each other on the path, the saddle between them wasn't located. They can differ in conformation or in bonding.", "No saddle was located between intermediate 1 and intermediate 2. But a chain of 16 DFT points joins them, in steps of at most 0.45 Å for an atom and 0.15 Å for a bond, and in r²SCAN+rVV10 its top lies at +0.08 eV, against +0.47 eV for saddle 1.", "A separate search over sites and conformers found no product of this equation alone that lies more than 0.05 eV below this path's."], "states": {"about": "All of these are r²SCAN+rVV10's, unless a key names another method. An atom's number is its place in the cell, and a bonded neighbour is any atom within about 1.3 times the sum of the covalent radii, which at a saddle can be a mere contact. Energies count from the surface before the step, with any arriving gas far away. An imaginary wavenumber is from DFT's curvature along a direction that the optimiser's model gave, so its size is roughly a lower limit. Stiff vibrations are the harmonic ones above 1300 cm⁻¹, of the atoms around the reacting bonds alone. A slab's gap and edges are those of the whole thin slab at its k-points, surface states and underside included, so they aren't the material's own. Those points omit Γ, so they can overstate even the slab's gap, and serve only to compare states. Where a molecule has no bound empty level, its LUMO is a state of its box. The dipole is the whole cell's, and is positive where its positive end is on top. Bader's charges are left out where their basins were doubtful, and on a slab with covalent bonds between like atoms, where their signs can mislead. Hirshfeld's are on another scale, and are usually several times smaller. ", "in_order": [{"state": "the surface before the step", "is": "a minimum", "lengths_Å": {"Si49–Si46": 2.41}, "stiff_vibrations_per_cm": [2050, 2142, 3755, 3784], "bonded_neighbours_Å": {"Si46": "Si39 2.35, Si37 2.36, Si28 2.40, Si49 2.41", "Si49": "O84 1.66, O86 1.67, Si58 2.37, Si46 2.41"}, "hirshfeld_charges_e": {"Si46": 0.0, "Si49": 0.29}, "gap_eV": {"r²SCAN+rVV10": 2.04, "HSE06-D3(BJ)": 2.48}, "band_edges_from_the_vacuum_eV": {"r²SCAN+rVV10": {"highest_filled": -5.18, "lowest_empty": -3.14}, "HSE06-D3(BJ)": {"highest_filled": -5.43, "lowest_empty": -2.95}}, "dipole_e_Å": 0.07}, {"state": "the arriving gas", "is": "a molecule of HF", "lengths_Å": {"F89–H90": 0.92}, "stiff_vibrations_per_cm": [4055], "bonded_neighbours_Å": {"F89": "H90 0.92", "H90": "F89 0.92"}, "hirshfeld_charges_e": {"F89": -0.22, "H90": 0.22}, "homo_lumo_gap_eV": {"r²SCAN+rVV10": 9.72, "HSE06-D3(BJ)": 10.73}}, {"state": "the path's start", "is": "a minimum", "energy_eV": -0.57, "lengths_Å": {"Si49–F89": 3.45, "Si46–H90": 4.46, "F89–H90": 0.96, "Si49–Si46": 2.41}, "stiff_vibrations_per_cm": [2026, 2148, 3208, 3598, 3702], "bonded_neighbours_Å": {"Si46": "Si39 2.35, Si37 2.36, Si28 2.39, Si49 2.41", "Si49": "O86 1.66, O84 1.69, Si58 2.37, Si46 2.41", "F89": "H90 0.96", "H90": "F89 0.96"}, "hirshfeld_charges_e": {"Si46": 0.0, "Si49": 0.29, "F89": -0.21, "H90": 0.13}, "gap_eV": {"r²SCAN+rVV10": 2.04, "HSE06-D3(BJ)": 2.48}, "dipole_e_Å": -0.25}, {"state": "saddle 1", "is": "a saddle", "energy_eV": 0.47, "lengths_Å": {"Si49–F89": 2.09, "Si46–H90": 4.17, "F89–H90": 1.3, "Si49–Si46": 2.44}, "angles_deg": {"H90–F89–Si49": 69, "Si46–Si49–F89": 172, "F89–H90–Si46": 97, "Si49–Si46–H90": 19}, "imaginary_wavenumber_per_cm": 489, "stiff_vibrations_per_cm": [1310, 1993, 2139, 2162, 3340, 3751], "bonded_neighbours_Å": {"Si46": "Si39 2.36, Si37 2.36, Si28 2.38, Si49 2.44", "Si49": "O86 1.66, O84 1.80, F89 2.09, Si58 2.38, Si46 2.44", "F89": "Si49 2.09", "H90": "O84 1.09"}, "hirshfeld_charges_e": {"Si46": -0.01, "Si49": 0.29, "F89": -0.25, "H90": 0.13}, "gap_eV": {"r²SCAN+rVV10": 2.03, "HSE06-D3(BJ)": 2.46}, "dipole_e_Å": 0.01, "other_bonds_since_the_reactants": "O84–H90 formed"}, {"state": "intermediate 1", "is": "a minimum", "energy_eV": 0.02, "lengths_Å": {"Si49–F89": 1.68, "Si46–H90": 4.36, "F89–H90": 2.21, "Si49–Si46": 2.56}, "other_bonds_since_the_reactants": "O84–H90 formed"}, {"state": "intermediate 2", "is": "a minimum", "energy_eV": -0.12, "lengths_Å": {"Si49–F89": 1.66, "Si46–H90": 3.49, "F89–H90": 3.35, "Si49–Si46": 2.61}, "other_bonds_since_the_reactants": "O84–H90 formed"}, {"state": "saddle 2", "is": "a saddle", "energy_eV": 0.42, "lengths_Å": {"Si49–F89": 1.6, "Si46–H90": 3.28, "F89–H90": 3.42, "Si49–Si46": 3.93}, "angles_deg": {"H90–F89–Si49": 40, "Si46–Si49–F89": 166, "F89–H90–Si46": 110, "Si49–Si46–H90": 38}, "stiff_vibrations_per_cm": [1593, 2124, 2187, 2978, 3330, 3797], "bonded_neighbours_Å": {"Si46": "Si39 2.35, Si37 2.37, Si28 2.38", "Si49": "F89 1.60, O86 1.62, O84 1.80, Si58 2.34", "F89": "Si49 1.60", "H90": "O84 0.99"}, "hirshfeld_charges_e": {"Si46": -0.11, "Si49": 0.47, "F89": -0.2, "H90": 0.16}, "gap_eV": {"r²SCAN+rVV10": 1.71, "HSE06-D3(BJ)": 2.11}, "dipole_e_Å": 0.51, "other_bonds_since_the_reactants": "O84–H90 formed"}, {"state": "the path's end", "is": "a minimum", "energy_eV": -2.06, "lengths_Å": {"Si49–F89": 1.61, "Si46–H90": 1.49, "F89–H90": 4.57, "Si49–Si46": 4.66}, "stiff_vibrations_per_cm": [2147, 2196, 2229, 3744, 3826], "bonded_neighbours_Å": {"Si46": "H90 1.49, Si39 2.34, Si28 2.34, Si37 2.35", "Si49": "F89 1.61, O86 1.63, O84 1.63, Si58 2.34", "F89": "Si49 1.61", "H90": "Si46 1.49"}, "hirshfeld_charges_e": {"Si46": 0.05, "Si49": 0.44, "F89": -0.2, "H90": -0.07}, "gap_eV": {"r²SCAN+rVV10": 2.11, "HSE06-D3(BJ)": 2.55}, "dipole_e_Å": -0.01}]}, "structures": {"about": "Positions in Å of the reacting groups and the atoms that hold them, with the vacuum along +z. The minima and saddles are r²SCAN+rVV10's. The slab is periodic in its plane, so two bonded atoms may be printed a cell apart.", "the path's start": "Si28 5.77 4.05 11.14; Si37 3.87 1.35 13.00; Si39 7.73 1.30 13.01; Si46 5.82 2.67 13.09; Si49 6.14 3.72 15.24; Si58 7.72 5.45 14.93; O84 7.04 2.68 16.22; O86 4.82 3.76 16.24; F89 5.65 1.89 18.13; H90 6.34 2.06 17.48", "saddle 1": "Si28 5.78 4.05 11.12; Si37 3.89 1.36 13.02; Si39 7.70 1.34 13.01; Si46 5.81 2.74 13.11; Si49 6.10 3.76 15.31; Si58 7.72 5.47 14.93; O84 7.32 2.73 16.16; O86 4.70 3.09 15.89; F89 6.33 4.38 17.29; H90 7.06 3.32 17.05", "saddle 2": "Si28 5.76 4.01 11.15; Si37 3.97 1.42 12.96; Si39 7.62 1.39 12.93; Si46 5.82 2.88 13.25; Si49 6.73 4.56 16.69; Si58 7.94 5.65 15.00; O84 7.44 2.91 16.78; O86 5.20 4.24 17.09; F89 7.45 5.07 18.02; H90 7.04 2.20 16.22", "the path's end": "Si28 5.76 4.08 11.03; Si37 3.86 1.34 12.95; Si39 7.71 1.35 12.93; Si46 5.79 2.67 12.90; Si49 6.84 4.77 16.93; Si58 8.01 5.68 15.12; O84 6.17 3.29 16.75; O86 5.74 5.76 17.60; F89 8.05 4.61 17.97; H90 5.83 3.51 14.13"}, "run_times": ["relaxations with the learned potential PET-MAD and D3(BJ), 2 runs (85 to 88 atoms): 46 to 377 s each on 8 vCPUs (AMD EPYC).", "search for the lowest product with the learned potential PET-MAD and D3(BJ), 2 runs (88 to 90 atoms): 236 to 696 s each on 16 vCPUs (AMD EPYC, Intel Xeon).", "search for the step's paths with the learned potential PET-MAD and D3(BJ) (90 atoms): 5,065 s on 16 vCPUs (AMD EPYC).", "starts for a second search with the learned potential PET-MAD and D3(BJ) (90 atoms): 290 s on 8 vCPUs (AMD EPYC).", "searches for saddles and their ends with a learned potential, and not DFT (90 atoms): 88 s on one shared H100.", "single points on a second search's paths with the learned potential PET-MAD and D3(BJ) (90 atoms): 52 s on 4 vCPUs (Intel Xeon).", "first guesses at the step's saddles with the learned potential PET-MAD and D3(BJ) (90 atoms): 193 s on 16 vCPUs (Intel Xeon).", "relaxations with a learned potential, and not DFT (90 atoms): 81 s on one shared H100.", "checks of the proposed structures with the learned potential PET-MAD and D3(BJ) (90 atoms): 12 s on 8 vCPUs (Intel Xeon).", "single points of a molecule or a capped cluster in HSE06-D3(BJ), ωB97M-V, r²SCAN+rVV10, in a triple-zeta basis, in PySCF (2 atoms): 10 s on 8 vCPUs (AMD EPYC).", "CCSD(T) of a molecule or a capped cluster in a triple-zeta basis, with MP2 in a quadruple-zeta one, in PySCF (2 atoms): 10 s on 8 vCPUs (AMD EPYC)."]}